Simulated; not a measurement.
{"formula": "BaSi2O5", "space_group": "C2/c", "property": "vacancy", "of": {"defect": "Ba vacancy", "site": ["Ba", "8f", 0.1638, 0.4523, 0.4362], "charge": 0}, "method": {"name": "r²SCAN supercell, relaxed in a fixed cell", "program": "dft", "known_error": "In 25 pure metals the vacancy's energy was 0.3 eV from the measured one on average and up to 1.1 eV off, and five vacancies other than O's in compounds with a gap were 0.2 to 1.1 eV too low; no alloy or metallic compound was checked, and of magnetic compounds only two oxides, whose O vacancies were 0.3 and 0.9 eV too high."}, "notes": ["It is in a supercell of 96 atoms that repeats every 9.3 Å.", "In the compound the chemical potential of Ba is at most its element's, and wherever it is lower, the vacancy costs less by as much.", "Only the neutral defect was calculated, though in a crystal with a gap a charged one may cost less.", "An element's sites are numbered in the order in which the structure lists them.", "The remaining notes are on the crystal's structure and ground state.", "The gap in r²SCAN is typically 20 to 30% too narrow, by our tests."], "caution": "Some of these results are doubtful; see the notes after them.", "values": {"formation_energy_with_its_atom_put_in_its_element_eV": 11.75, "the_same_with_no_atom_moved_eV": 12.45, "element_as": "bcc Ba (space group Im-3m)", "change_of_net_moment_muB": 2.0}, "structure": {"cell": {"a": 23.231, "b": 4.657, "c": 13.655, "beta": 97.53}, "sites": [["Ba", "4a", 0, 0, 0], ["Ba", "8f", 0.1638, 0.4523, 0.4362], ["Si", "8f", 0.0664, 0.1069, 0.7711], ["Si", "8f", 0.1022, 0.4116, 0.1504], ["Si", "8f", 0.237, 0.3758, 0.1795], ["O", "4e", 0, 0.77, 0.25], ["O", "8f", 0.0705, 0.4665, 0.5498], ["O", "8f", 0.0693, 0.1217, 0.1807], ["O", "8f", 0.0864, 0.0064, 0.3789], ["O", "8f", 0.1077, 0.3792, 0.7476], ["O", "8f", 0.1687, 0.322, 0.1355], ["O", "8f", 0.2297, 0.0072, 0.9061], ["O", "8f", 0.2369, 0.4354, 0.7806]], "relaxed_in": "r²SCAN", "starting_structure": "a measured one from the Crystallography Open Database"}, "ground_state": {"method": "r²SCAN", "program": "dft", "energy_above_hull_meV_per_atom": 0, "magnetic_order": "none"}, "notes_on_the_results": {"notes": ["Of the sites that DFT relaxed, the cheapest is Ba2.", "Relaxing moves the nearest atoms: 9 O by between 0.16 Å inwards and 0.40 Å outwards.", "The crystal's gap in r²SCAN is 5.47 eV, and the vacancy leaves 2.0 empty states about 0.1 eV above the valence band.", "Many real oxides, nitrides and halides trap a hole on one or two anions beside a cation's vacancy, and a functional without exact exchange tends to spread it. So such a vacancy's empty levels may lie much deeper in the gap, and nothing here shows that it is a shallow acceptor.", "A learned potential (PET-OMat) gave DFT its first guesses, and found no other low minimum by pushing the atoms around this vacancy. From the undistorted crystal, DFT reached the same energy. Eight further starting structures for DFT had a new bond between two of the vacancy's anions. Those gave no clearly lower form. Also relaxed: Ba1 from its first guess, 0.24 eV higher (its largest move is O's 0.53 Å); Ba1 from a starting structure with bonded anions, 0.85 eV higher (its largest move is O's 1.46 Å and its shortest new contact is O–O at 1.51 Å); Ba1 from a starting structure with bonded anions, 1.25 eV higher (its largest move is O's 1.63 Å and its shortest new contact is O–O at 1.49 Å)."]}, "run_times": {"this_property": ["The learned potential PET-OMat, relaxations of a supercell with a vacancy (95 atoms, 2 defect positions): 4.7 min on 16 vCPUs (AMD EPYC).", "r²SCAN relaxation in a fixed cell, 23 runs (4 k-points): from 32 s (96 atoms, 7 steps) to 2.7 min (95 atoms, spin-polarised, 8 steps) on 16 vCPUs (AMD EPYC), summing to 32 min.", "r²SCAN single point, 48 runs (95 atoms, spin-polarised): from 29 s (4 k-points) to 2.0 min (12 k-points) on 16 vCPUs (AMD EPYC), summing to 40 min.", "r²SCAN single point, 2 runs (48 atoms): 23 s (8 k-points) and 54 s (24 k-points) on 4 vCPUs (Intel Xeon).", "Together these used 21 vCPU-hours.", "Its runs, timed or not, include those on the perfect crystal, but not any shared ones behind its element's energy."]}}